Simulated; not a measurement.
{"formula": "Zr5PtGa2", "space_group": "I4/mcm", "property": "electric field gradients and quadrupole couplings", "method": {"name": "r²SCAN", "program": "dft", "known_error": "These runs use the DFT code's usual PAW data, as the ground state did."}, "notes": ["The gradients are for atoms at rest. Vzz is the tensor's principal value of largest size. A coupling is the size of eQVzz/h, for the isotope's tabulated quadrupole moment Q (Stone, IAEA, INDC(NDS)-0833, 2021). A site's number counts its element's sites in the structure's order.", "Spin–orbit coupling is left out, which can move the gradients at and beside Pt. In our tests it moved some heavy elements' by next to nothing, and Bi's in Bi₂Se₃ by over half.", "We haven't compared a gradient at Pt with measurement, so the known error doesn't cover it.", "The gradients are those of the magnetic state, whose order, uneven filling of the orbitals or slight distortion can give a site a gradient or an asymmetry that the structure's symmetry forbids. Where it makes a site's atoms differ, the largest is given. An NQR line leaves out the hyperfine field of that order, which would split it.", "The remaining notes are on the crystal's structure and ground state.", "r²SCAN can give a metal moments that are too large, or that the real one lacks, and can choose the wrong order."], "caution": "Some of these results are doubtful; see the notes after them.", "structure": {"cell": {"a": 7.062, "c": 12.888}, "sites": [["Zr", "4c", 0, 0, 0], ["Zr", "16l", 0.1671, 0.6671, 0.1508], ["Pt", "4a", 0, 0, 0.25], ["Ga", "8h", 0.3715, 0.8715, 0]], "relaxed_in": "r²SCAN", "starting_structure": "a calculated one from the Alexandria database"}, "values": {"sites": {"Zr1": {"Vzz_1e21_V_per_m2": 8.88, "asymmetry": 0.0, "isotope": "91Zr", "quadrupole_coupling_size_MHz": 37.8, "highest_NQR_line_MHz": 11.3}, "Zr2": {"Vzz_1e21_V_per_m2": 4.04, "asymmetry": 0.67, "isotope": "91Zr", "quadrupole_coupling_size_MHz": 17.2, "highest_NQR_line_MHz": 4.8}, "Pt": {"Vzz_1e21_V_per_m2": 3.83, "asymmetry": 0.0, "Vzz_axis": "along c (towards a neighbouring Zr)"}, "Ga": {"Vzz_1e21_V_per_m2": -4.1, "asymmetry": 0.79, "isotope": "69Ga", "quadrupole_coupling_size_MHz": 16.9, "highest_NQR_line_MHz": 9.32}}}, "ground_state": {"method": "r²SCAN", "program": "dft", "energy_above_hull_meV_per_atom": 65, "magnetic_order": "antiferromagnetic"}, "notes_on_the_results": {"notes": ["By Löwdin's projections in the DFT code, Pt's d orbitals hold 8.82 electrons, and dxy + dx²−y² − (dxz + dyz)/2 − dz² is −0.04, with z along the axis of Vzz. These counts move charge from anions to cations, so they compare only between sites with like neighbours, and to about 0.03 electron. A positive imbalance makes Vzz more positive, but uneven p orbitals, which aren't counted, often outweigh it.", "The gradient at Pt is what is left of large parts that cancel.", "At Zr1, Zr2 and Ga, a coarser mesh of k-points may change the gradient by up to a quarter, or by 0.04 × 10²¹ V/m² where it is small."]}, "run_times": {"this_property": ["r²SCAN single point with electric field gradients (32 atoms, 192 k-points, spin-polarised): 75 s on 16 vCPUs (AMD EPYC).", "r²SCAN single point with electric field gradients on a coarser k-mesh as a check (32 atoms, 100 k-points, spin-polarised): 2.3 min on 16 vCPUs (Intel Xeon).", "r²SCAN single point (32 atoms, 144 k-points, spin-polarised): 2.9 min on 16 vCPUs (Intel Xeon).", "Together these used 1.7 vCPU-hours."]}}